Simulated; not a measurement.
{"formula": "Y2O3", "space_group": "Ia-3", "property": "relaxed structure and ground state", "method": {"name": "PBE+D3", "program": "dft", "in_general": "The crystal is relaxed with density functional theory in a plane-wave PAW code, using PBE+D3, with spin. That is PBE, a GGA functional, with the D3(BJ) correction for dispersion forces. DFT starts from a learned potential's guess (PET-MAD or PET-OMat) where that lies near the starting structure, and from the starting structure too where the guess goes far. A few collinear magnetic orders are tried wherever a moment survives, and the relaxation keeps the starting symmetry unless such an order lowers it. All this is at 0 K, for perfectly ordered crystals, without zero-point energy, spin–orbit coupling or a Hubbard U."}, "values": {"volume_Å3_per_atom": 14.87, "density_g_per_cm3": 5.04, "formation_energy_eV_per_atom": -3.658, "band_gap_eV": 4.2, "least_direct_gap_eV": 4.23, "magnetic_order": "none"}, "structure": {"cell": {"a": 10.596}, "sites": [["Y", "8a", 0, 0, 0], ["Y", "24d", 0.2825, 0, 0.25], ["O", "48e", 0.0982, 0.1411, 0.6297]], "relaxed_in": "PBE+D3", "starting_structure": "a measured one from the Crystallography Open Database", "before_relaxation": {"space_group": "Ia-3", "cell": {"a": 10.604}, "sites": [["Y", "8a", 0, 0, 0], ["Y", "24d", 0.2824, 0, 0.25], ["O", "48e", 0.0985, 0.1405, 0.6306]]}}, "measured": ["Measured at 295 K: a = 10.604 Å (Ferreira et al., Journal of Synchrotron Radiation, 2005; COD 1513300). The relaxed volume is 0.2% smaller. In the measured cell, the relaxed fractional coordinates put every atom within 0.02 Å of its measured place."], "notes_on_the_results": {"notes": ["Relaxed Y₂O₃: space group Ia-3, 40 atoms in the primitive cell, 14.87 Å³ per atom, 5.04 g/cm³", "Neighbours: Y1 has 6 O at 2.28 Å [YO₆ octahedron, angles 80 to 100°]. Y2 has 6 O (2 at 2.24, 2 at 2.27 and 2 at 2.34 Å). O has 4 Y at 2.24 to 2.34 Å. The shortest Y–Y distance is 3.51 Å.", "Formation energy: −3.658 eV per atom, from hcp Y (space group P6_3/mmc) and O₂ molecules.", "Magnetism: no moments survive from a start with parallel spins.", "Band gap (PBE+D3): 4.20 eV, indirect, from a point near k = (0.5, 0, 0) to Γ. At their nearest, the two edges' k-points lie 0.30 Å⁻¹ apart. The least direct gap is 4.23 eV, at Γ. Here k is in the reciprocal axes of the conventional cell."]}, "run_times": {"this_calculation": ["The learned potential PET-MAD, first guess at the structure, which DFT may not use (40 atoms): 13 s on 4 vCPUs (AMD EPYC).", "PBE+D3 single point, 2 runs (40 atoms): 11 s (4×4×4 k-mesh) and 19 s (3×3×3 k-mesh, spin-polarised) on 4 vCPUs (AMD EPYC).", "PBE+D3 relaxation (40 atoms, 3×3×3 k-mesh, 5 steps): 16 s on 16 vCPUs (AMD EPYC).", "PBE+D3 single point with band energies (40 atoms, 3×3×3 k-mesh, bands at 26 k-points): 22 s on 16 vCPUs (Intel Xeon).", "PBE+D3 single point with band energies (40 atoms, 3×3×3 k-mesh, bands at 12 k-points): 20 s on 4 vCPUs (AMD EPYC).", "s-dftd3, D3 dispersion energies at several volumes (40 atoms): 2 s on 4 vCPUs (AMD EPYC).", "Together these used 14 vCPU-minutes."]}}